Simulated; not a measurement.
{"material": "amorphous As₃₈Ge₃₂Te₃₀", "nominal_atomic_percent": {"As": 38.0, "Ge": 32.0, "Te": 30.0}, "how_its_cells_were_made": "A learned potential (a NEP) cooled 6 melts of about 100 atoms (starting temperature 1200 K) at 0.7 K/ps, under 0.3 GPa, and another, PET-MAD, annealed them. VASP, in r²SCAN+rVV10 without spin, then relaxed each glass's atoms and volume at 0 K. The melts were cooled under a load, which was chosen to bring six trial glasses near their measured densities. So fast a quench leaves more disorder than a real glass has, and the composition may really crystallise or unmix.", "cell": "Number 1 of 6. One cell's values scatter about the glass's.", "atoms_in_the_cell": {"As": 38, "Ge": 32, "Te": 30}, "structure": {"method": "A learned potential's quench, last relaxed in r²SCAN+rVV10 by our DFT code.", "cubic_cell_side_angstrom": 14.132, "positions_angstrom": {"As": [[2.51, 1.89, 1.09], [9.74, 3.57, 3.92], [5.75, 4.73, 11.36], [9.11, 5.34, 2.27], [3.86, 0.48, 9.38], [8.17, 10.59, 10.11], [5.15, 9.93, 9.47], [9.57, 1.24, 2.98], [11.19, 6.47, 3.0], [12.79, 1.7, 5.8], [2.46, 0.04, 2.74], [6.45, 6.69, 10.05], [4.81, 13.0, 0.12], [12.26, 2.01, 13.07], [9.76, 12.37, 9.59], [10.07, 4.63, 10.2], [9.71, 11.14, 13.11], [11.21, 0.52, 0.52], [12.31, 7.2, 0.94], [4.48, 11.48, 12.38], [8.43, 8.0, 5.34], [1.83, 1.58, 8.5], [7.06, 10.35, 7.89], [6.53, 12.7, 7.23], [1.33, 3.29, 10.88], [7.98, 12.53, 5.19], [7.94, 0.86, 4.93], [4.75, 1.2, 5.76], [12.39, 7.45, 11.68], [10.68, 8.4, 4.52], [11.9, 5.02, 11.8], [0.78, 2.44, 4.89], [6.07, 11.96, 10.6], [8.67, 12.69, 0.67], [9.85, 8.16, 9.06], [7.63, 13.5, 12.69], [9.98, 13.29, 11.9], [7.18, 3.89, 5.13]], "Ge": [[8.79, 6.64, 10.71], [4.1, 3.33, 2.39], [1.47, 9.02, 8.24], [12.11, 9.56, 1.52], [6.05, 12.19, 3.69], [6.66, 1.7, 12.74], [9.64, 2.4, 11.31], [7.16, 5.17, 13.35], [13.34, 13.52, 6.65], [13.96, 0.22, 8.93], [0.62, 1.5, 12.68], [2.32, 0.88, 6.13], [0.71, 7.24, 11.85], [3.63, 9.08, 2.85], [0.51, 2.72, 2.31], [13.36, 4.18, 9.96], [0.73, 7.72, 1.54], [12.15, 4.42, 4.17], [13.56, 5.75, 7.98], [11.61, 0.32, 4.09], [12.28, 7.58, 9.22], [4.42, 8.83, 12.61], [4.28, 7.23, 6.71], [9.17, 6.64, 7.23], [6.48, 11.6, 1.31], [8.19, 13.98, 8.59], [0.94, 5.08, 5.59], [4.75, 3.56, 4.91], [2.84, 12.94, 10.99], [7.49, 6.06, 4.1], [4.02, 6.1, 12.62], [4.82, 0.16, 3.53]], "Te": [[11.23, 4.99, 6.71], [14.09, 9.81, 3.14], [9.48, 1.46, 6.97], [4.87, 6.79, 4.09], [12.29, 11.03, 13.54], [4.52, 10.55, 4.92], [1.74, 8.09, 5.81], [6.18, 1.7, 1.91], [8.83, 3.22, 13.84], [1.39, 12.6, 5.66], [5.05, 5.45, 0.92], [7.16, 1.9, 9.98], [1.73, 9.3, 13.05], [12.07, 1.99, 9.22], [9.8, 10.02, 2.66], [0.08, 13.32, 11.34], [13.2, 13.99, 2.06], [11.42, 12.19, 5.49], [1.61, 5.24, 2.85], [3.83, 1.18, 11.94], [13.25, 9.98, 8.72], [5.74, 9.05, 1.06], [2.99, 11.11, 8.6], [8.57, 7.39, 13.2], [6.96, 5.27, 7.78], [2.65, 11.99, 1.26], [12.75, 3.82, 0.79], [3.35, 4.63, 6.98], [2.14, 6.9, 9.68], [1.55, 4.96, 13.05]]}}, "density": {"method": "The volume that VASP's r²SCAN+rVV10 gave after the learned potential's quench.", "known_error": "It was about 4% under the measured density in 32 chalcogenide glasses and films.", "g_per_cm3": 5.3}, "thermal_conductivity": {"method": "Calculated by the harmonic theory of Allen and Feldman, in r²SCAN+rVV10 without spin, by our plane-wave PAW DFT code. That relaxed the cell's atoms again at its volume, to 0.003 eV/Å, and found its force constants by perturbation theory, at 300 eV and Γ. They were interpolated to 4×4×4 wavevectors. The long-ranged forces of the Born charges are left out in this cell, where the filled and empty levels at that k-point, which may be a defect's, lie within 0.5 eV, and the levels there are smeared by 0.05 eV. A mode's diffusivity sums its couplings to the others by the heat flux, and we gave that sum's delta function a Gaussian's standard deviation of 0.39 meV, which is four spacings of the lower half of the modes. The modes have Bose–Einstein statistics, and the structure is frozen at every temperature. Anharmonicity, the long free paths of sound waves, any electrons' heat and a film's interfaces are left out.", "known_error": "It usually reads low, and it failed its check on changes. For about 35 chalcogenide glasses and films at room temperature, it gave a median of about 0.75 of the measured value, and 0.6 to 1.15 for eight in ten. Most bulk selenides read about 0.7, as did Ge₂Sb₂Te₅, the best-measured film, while one laboratory's films and two Te-rich glasses mostly read high. It followed the changes among bulk Ge–Ga–Se glasses, but among like tellurides it did worse than assuming none. Other temperatures are unchecked, and many such glasses soften or crystallise below 600 K.", "cautions": ["Some of these results are doubtful; see the notes after them."], "at_300_k_w_per_m_k": 0.165, "along_x_y_and_z_at_300_k_w_per_m_k": [0.174, 0.142, 0.178], "by_temperature_w_per_m_k": {"100 K": 0.15, "150 K": 0.158, "200 K": 0.162, "250 K": 0.164, "300 K": 0.165, "400 K": 0.166, "500 K": 0.166, "600 K": 0.166}, "notes_on_the_results": {"cautions": ["In this cell, some interpolated modes away from Γ are imaginary, and are left out."]}}, "run_times": ["r²SCAN+rVV10 relaxation, perturbation theory and Allen–Feldman sums in our DFT code (100 atoms): 855 s on 16 vCPUs (AMD EPYC)."]}